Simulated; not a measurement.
{"formula": "GeTeSe", "space_group": "P2_1/m", "property": "plasma frequency and Fermi velocity", "method": {"name": "r²SCAN+rVV10", "program": "The DFT code and BoltzTraP2 26.3.1", "known_error": "In our tests on 28 metals, its plasma frequencies missed the measured ones by 13% in the median and were mostly too high, most of all in the magnets Fe and FeSn, at 1.7 and 2.6 times the measured."}, "notes": ["BoltzTraP2 interpolated the bands from 14986 irreducible k-points. The sums over the Fermi surface are at 300 K, without spin–orbit coupling. The plasma frequency is Drude's, unscreened. All electrons are taken to have one mean free path λ, which isn't calculated. Correlations that make electrons heavier are left out.", "The remaining notes are on the crystal's structure and ground state.", "The ground state's two gaps alone don't show whether spin–orbit coupling has inverted the bands."], "caution": "Some of these results are doubtful; see the notes after them.", "values": {"plasma_frequency_eV": 0.5, "rms_fermi_velocity_1e5_m_per_s": 3.33, "resistivity_times_mean_free_path_1e-16_ohm_m2": 746, "lowest_plasma_frequency_eV": 0.21, "highest_plasma_frequency_eV": 0.7, "resistivity_times_mean_free_path_along_best_axis_1e-16_ohm_m2": 410, "resistivity_times_mean_free_path_along_worst_axis_1e-16_ohm_m2": null}, "structure": {"cell": {"a": 6.132, "b": 3.897, "c": 6.969, "beta": 104.24}, "sites": [["Ge", "2e", 0.0153, 0.25, 0.209], ["Te", "2e", 0.6765, 0.25, 0.5243], ["Se", "2e", 0.2391, 0.25, 0.9495]], "relaxed_in": "r²SCAN+rVV10", "starting_structure": "a calculated one from the Alexandria database"}, "ground_state": {"method": "r²SCAN+rVV10", "program": "dft", "energy_above_hull_meV_per_atom": 76, "magnetic_order": "none"}, "notes_on_the_results": {"notes": ["The plasma frequency is 0.70 eV along b, 0.47 at 20° from the normal to the ab plane and 0.21 at 20° from a, with a root mean square of 0.50. On their own k-mesh, these sums have 0.024 states per eV and atom at the Fermi level.", "The resistivity times λ is 410 × 10⁻¹⁶ Ω m² along b, 793 at 18° from the normal to the ab plane and 3100 at 18° from a, with a harmonic mean of 746. A product of over 999 isn't given as a value, since it is only rough, and the k-mesh's noise can make it far too low.", "These figures aren't quite converged: between the two densest k-meshes that were used, the lowest, the middle and the highest plasma frequency differ by 0.00, 0.03 and 0.03 eV, and their root mean square by 5%.", "In this method it has few carriers, whose number rests on a slight overlap of the bands, so these figures are only rough.", "The remaining notes are on the crystal's structure and ground state.", "The ground state's bands, in r²SCAN+rVV10, touch or overlap only slightly, and that functional can close a real gap."]}, "run_times": {"this_property": ["r²SCAN+rVV10 single point with band energies, 18 runs (6 atoms, 144 k-points): from 8 s (bands at 140 k-points) to 36 s (bands at 2,497 k-points) on 16 vCPUs (AMD EPYC), summing to 6.4 min.", "BoltzTraP2, band interpolation and Boltzmann transport, 4 runs (6 atoms): from 2 s (3 bands, 140 irreducible k-points) to 34 s (4 bands, 2,610 irreducible k-points) on 4 vCPUs (AMD EPYC), summing to 42 s.", "BoltzTraP2, band interpolation and Boltzmann transport, 2 runs (6 atoms, 4 bands): 97 s (7,263 irreducible k-points) and 11 min (14,986 irreducible k-points) on 32 vCPUs.", "Together these used 8.7 vCPU-hours."]}}